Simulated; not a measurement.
{"step": "cyclo[CH(SiH)CHCHCHCH]* → cyclo[CH(Si)CHCHCHCH]* + H*", "face": "NbSi₂(10-12)", "about": "Part of a network of reactions for the thermal atomic layer deposition of NbSi2 on itself. The slab was cut from the crystal at rev-vdW-DF2's lattice (a = 4.810, c = 6.607 Å), and is 7.6 Å thick, with its lowest 52% of atoms held and Si outermost. In rev-vdW-DF2 it had the lowest surface energy, by only 1 to 3%, of 24 endings of 6 low-index faces that aren't polar, each in its smallest cell, at chemical potentials midway between those of the film's equilibria with its two neighbouring solids. In rev-vdW-DF2's tests of this slab with Cl, CO and an adatom, a finer k-mesh than the energies' moved an energy of adsorption by up to 0.006 eV (0.5%), a wider cell (where the site was the same) by 0.01 eV (1.0%), and more held layers by 0.03 eV (2.5%), where the percentages are of those energies' mean size.", "method": "Plane-wave PAW DFT in our DFT code. rev-vdW-DF2 made the structures and vibrations, from starts that learned potentials proposed, and r²SCAN+rVV10, optB88-vdW and RPBE are single points on those structures. optB88-vdW is close kin to rev-vdW-DF2, so their agreement shows little, and RPBE has no dispersion, so it binds large fragments too weakly. A star marks what is adsorbed. Each fragment is alone in its cell on a clean face, where a film that grows is crowded and rough. Energies are electronic, with no zero-point energy unless they say so. The slab is Nb27Si60, with its lowest 45 atoms held, in a cell of 1.53 nm² by 25 Å, with a dipole correction. Its k-mesh is 2×2 shifted for structures and 3×3 shifted for energies, which are extrapolated from a Gaussian smearing of 0.2 eV. Each energy had a search for lower electronic states. rev-vdW-DF2's also tested for a magnet, and the other methods have spin only where it found one. Wavenumbers are with the slab held still, so by the reduced mass the stretch of a bond to one of its atoms is too low, by up to about half where that atom is much the lighter. Reactants and products are each at their lowest found, and apart, from runs that aren't among those timed here. Atoms count as bonded within 1.22 times the sum of their covalent radii plus 0.1 Å, and hollows of different stacking aren't told apart.", "search": "The learned potential PET-MAD began 18 scans and 40 guesses with the bonds half made, and refined the lowest, which it also tried at 24 other places. Another learned potential climbed from 32 copies of the lowest tops. DFT tried 2 of the lowest paths, and a lower one may exist. Moves between sites and conformers are taken to be faster than the step. One calculator jumped between all these structures, which is the likely cause of any warning on its trajectory's energy.", "known_errors": ["Against 15 barriers of small molecules on Ru, Rh, Ir and NiAl, derived from measurements (three are those of functionals that match molecular beams, one of them RPBE), the mean absolute error was 0.41 eV (46% of the mean size) in rev-vdW-DF2, 0.50 (55%) in r²SCAN+rVV10, 0.35 (39%) in optB88-vdW and 0.16 (18%) in RPBE. On average rev-vdW-DF2 put the 7 from the gas 0.56 eV (77%) too low, the 5 splittings on the surface 0.29 eV (31%) too low and the 3 recombinations 0.28 eV (22%) too high. In rev-vdW-DF2, 29 differences between them of over 0.2 eV (0.87 on average) were 58% off, and 86% had the right sign. So rev-vdW-DF2 missed our pass mark (0.2 eV and 25%, with differences under 50% off and 85% right in sign). RPBE met it. Trends between faces are barely tested. No measured case had a halogen, a precursor or a large ligand, or was on Mo or a silicide.", "A random 162 steps were searched again on PET-MAD alone, about three times as hard and from another seed. In rev-vdW-DF2 its top was over 0.1 eV lower (about 14% of a typical barrier) in 24, and that much higher in 11. Only 10 of the lower ones were converged saddles that lead to the products, and those were at most 0.5 eV lower.", "As a test of the program alone, VASP made r²SCAN+rVV10 single points on the same structures for 1099 steps of smaller fragments without spin. Its barriers differed from our DFT code's by a mean 0.004 eV (0.6% of their mean size), and by at most 0.03."], "outcome": "The top is a saddle that was converged on DFT's forces, with a negative curvature along its mode. DFT relaxations from its two sides gave the structures before and after it. Those could stop at 0.05 eV/Å, so either may be a shelf and no true minimum.", "top_above_the_reactants_eV": {"rev-vdW-DF2": 0.02, "r²SCAN+rVV10": 0.02, "optB88-vdW": 0.03, "RPBE": 0.02, "range": "0.01 eV, of values near zero (0.01 eV without RPBE)"}, "reaction_energy_eV": {"rev-vdW-DF2": -0.36, "r²SCAN+rVV10": -0.42, "optB88-vdW": -0.36, "RPBE": -0.37, "range": "0.06 eV, 16% of their mean size (0.06 eV without RPBE)", "signs": "agree"}, "rates": {"about": "By transition-state theory, at kT/h over the highest in free energy of the top and the two sides, with no tunnelling, diffusion or count of equivalent paths. Where two fragments meet, a constant is per site, and is to be multiplied by both coverages. The adsorbate's atoms vibrate harmonically on a rigid slab, with imaginary modes and those under 50 cm⁻¹ raised to that, which understates the entropy of what is loosely bound.", "°C": [200, 300, 400], "forward": {"rev-vdW-DF2_zero_point_change_to_the_top_eV": -0.04, "rev-vdW-DF2_prefactor_over_the_top_at_300_°C_per_s": "8.6e+12", "log10_rate_constant_per_s": {"rev-vdW-DF2": [13.0, 13.1, 13.1], "r²SCAN+rVV10": [13.0, 13.1, 13.1], "optB88-vdW": [13.0, 13.0, 13.0], "RPBE": [13.0, 13.1, 13.1], "range": [0.0, 0.1, 0.1], "range_without_RPBE": [0.0, 0.1, 0.1]}}, "backward": {"rev-vdW-DF2_zero_point_change_to_the_top_eV": -0.03, "rev-vdW-DF2_prefactor_over_the_top_at_300_°C_per_s": "7.0e+12", "log10_rate_constant_per_s": {"rev-vdW-DF2": [9.0, 9.8, 10.3], "r²SCAN+rVV10": [8.4, 9.2, 9.8], "optB88-vdW": [9.0, 9.7, 10.2], "RPBE": [8.9, 9.7, 10.2], "range": [0.6, 0.6, 0.5], "range_without_RPBE": [0.6, 0.6, 0.5]}}}, "in_rev-vdW-DF2": {"apart": {"cyclo[CH(SiH)CHCHCHCH]*": "Si to 2 Nb and 2 Si; H to 1 Nb; C to 1 Si (×2)", "H*": "H to 1 Nb and 1 Si", "cyclo[CH(Si)CHCHCHCH]*": "Si to 2 Nb and 3 Si; C to 1 Si (×2)"}, "along_the_path": {"before": {"eV_against_the_top_on_the_structures_mesh": -0.02, "parting_Si1–H2_Å": 1.76, "bonded": "Si to 2 Nb and 2 Si; H to 1 Nb; C to 1 Si (×2)"}, "top": {"eV_against_the_top_on_the_structures_mesh": 0.0, "parting_Si1–H2_Å": 1.97, "bonded": "Si to 2 Nb and 3 Si; H to 1 Nb; C to 1 Si (×2)"}, "after": {"eV_against_the_top_on_the_structures_mesh": -0.16, "parting_Si1–H2_Å": 2.76, "bonded": "Si to 2 Nb and 2 Si; H to 1 Nb and 1 Si; C to 1 Si (×2)"}}, "at_the_top": {"bonds_to_the_slab_Å": {"Si1–Si(s)": [2.49, 2.5, 2.92], "Si1–Nb(s)": [2.58, 2.67], "H2–Nb(s)": [1.87], "C5–Si(s)": [2.04], "C11–Si(s)": [2.04]}, "own_bonds_Å": {"Si1–C3": 1.93, "C3–C5": 1.55, "C5–C7": 1.48, "C7–C9": 1.36, "C3–C11": 1.56, "C9–C11": 1.48}, "bader_charge_e": -1.29, "bader_charges_e": {"Si1": 0.58, "C3": -0.59, "C5": -0.47, "C7": -0.06, "C9": -0.05, "C11": -0.47}, "work_function_eV": {"clean": 4.98, "with_it": 4.48}, "d_band_centre_of_the_bonded_atoms_when_clean_eV": 0.6, "largest_move_of_a_slab_atom_Å": 0.4, "wavenumbers_cm-1": "358i 120 139 218 219 247 279 309 351 447 579 659 687 732 755 769 850 892 908 959 992 1010 1013 1067 1087 1148 1219 1236 1326 1501 1547 2923 2955 2972 3081 3105", "structure_Å": "Si1 0.00 0.00 0.43; H2 0.69 -1.84 0.58; C3 -1.16 -0.55 1.88; H4 -0.65 -0.44 2.86; C5 -2.53 0.18 1.92; H6 -2.56 1.03 2.62; C7 -3.50 -0.89 2.18; H8 -4.55 -0.71 2.42; C9 -2.96 -2.13 1.99; H10 -3.51 -3.07 2.06; C11 -1.52 -2.05 1.65; H12 -0.89 -2.75 2.23; Nb(s) -1.66 -0.36 -1.63; Nb(s) 1.32 -1.55 -1.16; Si(s) -0.87 2.11 -0.59; Si(s) -1.11 -2.61 -0.27; Si(s) 2.16 0.96 -0.36; Si(s) -3.20 1.00 0.16"}}, "run_times": ["a search for a fragment's poses with the learned potential PET-MAD (99 atoms): 1,164 s on 16 vCPUs (Intel Xeon).", "a search for a step's saddles with the learned potential PET-MAD (99 atoms): 516 s on 16 vCPUs (Intel Xeon).", "rev-vdW-DF2 search for a saddle and its ends in our DFT code, with the learned potential PET-MAD choosing the steps (99 atoms): 349 s on 16 vCPUs (AMD EPYC).", "rev-vdW-DF2 relaxation of a slab in our DFT code (87 atoms): 33 s on 16 vCPUs (AMD EPYC).", "rev-vdW-DF2 single point on a slab in our DFT code, with a search for lower electronic states, 3 runs (87 to 99 atoms): 16 to 649 s each on 16 vCPUs (AMD EPYC, Intel Xeon).", "r²SCAN+rVV10 single point on a slab in our DFT code, with a search for lower electronic states, 2 runs (87 to 99 atoms): 89 to 233 s each on 16 vCPUs (AMD EPYC, Intel Xeon).", "optB88-vdW single point on a slab in our DFT code, with a search for lower electronic states, 2 runs (87 to 99 atoms): 48 to 56 s each on 16 vCPUs (AMD EPYC).", "RPBE single point on a slab in our DFT code, with a search for lower electronic states, 2 runs (87 to 99 atoms): 24 to 54 s each on 16 vCPUs (AMD EPYC, Intel Xeon).", "searches for saddles and their ends with a learned potential, and not DFT (99 atoms): 16 s on one shared H100.", "rev-vdW-DF2 force constants of an adsorbate by finite differences in our DFT code, 2 runs (99 atoms): 452 to 660 s each on 16 vCPUs (AMD EPYC, Intel Xeon)."]}